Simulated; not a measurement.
{"formula": "Ba2ScO3F", "space_group": "P4/nmm", "property": "refractive index and optical absorption", "method": {"name": "r²SCAN by independent particles, moved to HSE06's gap, without excitons, local fields, phonons or spin–orbit coupling", "program": "dft", "known_error": "In our tests on 54 crystals with direct gaps over 1.2 eV, it missed the refractive index measured below the gap by 3% on average, while Abbe numbers were about a quarter too high, and absorption near the edge was often only half the measured."}, "notes": ["The remaining notes are on the crystal's structure and ground state.", "The gap in r²SCAN is typically 20 to 30% too narrow, by our tests."], "structure": {"origin_choice": 2, "cell": {"a": 4.137, "c": 13.693}, "sites": [["Ba", "2c", 0.25, 0.25, 0.1037], ["Ba", "2c", 0.25, 0.25, 0.3792], ["Sc", "2c", 0.25, 0.25, 0.7648], ["O", "2c", 0.25, 0.25, 0.9106], ["O", "4f", 0.75, 0.25, 0.2568], ["F", "2c", 0.25, 0.25, 0.5791]], "relaxed_in": "r²SCAN", "starting_structure": "a calculated one from the Open Quantum Materials Database"}, "values": {"refractive_index_at_long_wavelengths": 1.87, "electronic_permittivity": 3.5, "refractive_index_at_589_nm": 1.9, "refractive_index_at_589_nm_by_polarisation": {"across c": 1.9, "along c": 1.91}, "birefringence_at_long_wavelengths": 0.013, "birefringence_at_589_nm": 0.014, "abbe_number": 41, "onset_of_direct_absorption_at_1_per_μm_eV": 5.74, "onset_above_band_gap_eV": 0.74, "onset_of_direct_absorption_at_10_per_μm_eV": 6.05, "direct_absorption_at_589_nm_per_μm": 0, "efficiency_of_an_ideal_solar_cell_0.5_μm_thick_by_direct_absorption_percent": 0.0}, "ground_state": {"method": "r²SCAN", "program": "dft", "energy_above_hull_meV_per_atom": 0, "magnetic_order": "none"}, "notes_on_the_results": {"notes": ["Every transition is moved up by 1.06 eV, which makes the least direct gap 5.25 eV, as in HSE06. The band gap in HSE06 is 4.99 eV, and without phonons nothing is absorbed between the two.", "The transition across r²SCAN's least direct gap, at Γ, is forbidden or nearly so: its Kane energy 2|p|²/m is under 0.01 eV. The first transition at that point whose mean Kane energy is 1 eV or more lies 0.72 eV higher.", "Direct absorption that is under 1 per μm, but can still matter in a thick piece, begins at the least direct gap of 5.25 eV.", "Some polarisation reaches 1 per μm at 5.72 eV, and at 6.11 eV all of them do, a spread of 0.39 eV. By axis, it is first reached at 5.72 eV across c and 6.11 eV along c.", "Up to 12 eV, the mean ε₂, smoothed, has peaks of 4.4 at 7.9 eV and 5.3 at 10.1 eV.", "The onsets share the error of HSE06's gap. In our tests on crystals other than halides to which it gave 4 to 6 eV, HSE06 missed 14 measured band gaps by 0.4 eV on average, nearly always too narrow, and 28 edges of absorption by as much, either way."]}, "run_times": {"this_property": ["HSE06 single point with band energies (14 atoms, 36 k-points, bands at 2 k-points): 20 s on 16 vCPUs (AMD EPYC).", "r²SCAN single point with independent-particle optics, 2 runs (14 atoms, 64 k-points): 14 s (1 k-point for the optics, 57 empty bands) and 6.4 min (78 empty bands) on 4 vCPUs (AMD EPYC).", "Together these used 32 vCPU-minutes."]}}